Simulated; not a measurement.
{"material": "amorphous SiO₂/largely crystalline HfO₂ with an oxide layer of 75% Mg and 25% Ga", "family": "dipole layers between amorphous silica and largely crystalline hafnia", "design": {"dopant": "Ga", "codopant": "Mg", "share": 75}, "added_cations_1e14_per_cm2": {"Ga": 1.81, "Mg": 5.44}, "method": "Learned potentials made this structure. NEP89 quenched the two films, and PET-MAD relaxed them, and then, with every mass set to 25 u, melted the middle of the stack at 5000 K, held it at 3200 K for 4.5 ps, cooled it to 1400 K in 9 ps and then to 100 K, and relaxed it. r²SCAN at 500 eV (PAW, Γ point, dipole correction) then relaxed it for up to 12 steps, towards 0.12 eV/Å. Atoms tagged 0 stayed where the potentials put them, and those tagged 2 moved as one body. The undoped stacks' and crystalline oxides' values were calculated beforehand in the DFT code, with the same PAW files. A threshold shift is the vacuum step of a blank, which is the same stack with a layer of HfO₂, less this stack's.", "check_against_measurements": "This method missed its check: for six elements, differences between mean shifts were 0.32 V off, where 0.25 was allowed and predicting no change gives 0.44. That supports a large change's direction, and not its size. The other quantities are unchecked. No measured shift was compared for Ga.", "limits": "There is no silicon channel, gate metal or fixed charge, and the layer was put at the interface by hand. The potentials have no explicit long-range electrostatics. PET-MAD's energies favour large dipoles more than r²SCAN's do, so it probably exaggerates differences between layers. The slab's free faces can set its gap. The melt's height is fixed by an assumed volume for each oxide, which the added thickness mostly repeats.", "note": "This is one small glass. Its step scatters from glass to glass by 0.6 to 1.2 V, depending on the layer, so only the mean of many is a prediction. A state's shares are as the DFT code divides it among the atoms, and another division would give other shares.", "zero_of_the_shifts": "The blank only adds HfO₂ to HfO₂, which should shift nothing, yet its vacuum step lies 0.26 ± 0.05 V from that of the stack with no layer, for an unknown cause. So the zero of these shifts is unsure by about that much, and those from the blank were mostly more negative than the measured ones. This layer's mean shift is negative from the blank and positive from the stack with no layer, so the calculation doesn't show which way it moves a threshold.", "threshold_shift_of_all_cells_V": {"mean": -0.257, "standard_error": 0.077, "cells": 128, "mean_from_the_stack_with_no_layer": 0.007}, "r2SCAN": {"vacuum_step_hafnia_less_silica_eV": -0.349, "slab_gap_eV": 4.323, "highest_filled_state_shares": {"Si": 0.0, "O": 0.95, "Hf": 0.05, "Mg": 0.0, "Ga": 0.0}, "lowest_empty_state_shares": {"Si": 0.08, "O": 0.6, "Hf": 0.18, "Mg": 0.06, "Ga": 0.07}, "threshold_shift_V": -1.177, "largest_force_left_eV_per_angstrom": 0.094, "dopants": {"Ga": {"effective_coordination_number": 5.09, "oxygen_bond_angstrom": 1.977, "share_of_its_oxygens_on_Si": 0.0, "share_of_its_oxygens_on_Hf": 1.0}, "Mg": {"effective_coordination_number": 4.0, "oxygen_bond_angstrom": 2.005, "share_of_its_oxygens_on_Si": 0.79, "share_of_its_oxygens_on_Hf": 0.26}}, "Si_O_Si_bridges": 41, "oxygens_on_one_Si": 14, "O_O_bonds": 0}, "structure_from_the_learned_potentials": {"cell_angstrom": [10.5, 10.5, 28.0], "elements": "Si Si O O Si O Si O Si Si O O O O O O Si O O Si O O Si O O O O O Si O O O O Si O O Si Si O O Si O Si Si O O Si Si O O O O O O Si O O O O O O O Si O O Si O Si Si O O Si O O O Hf Hf O Hf Hf O Hf Hf O O O O O O Hf O O O O O O O O O Hf Hf O O O Hf Hf O O O Hf O O O O Hf O Hf O O Hf Hf O Hf Hf Hf Hf O O O O O Hf O Hf O O O O O Hf O O O Hf Mg O Mg O O Ga Mg Ga O Mg O O O Mg O O Mg", "tags": "10101111000111100010000110110000000110011110001110101001110001100001000111221222111212212211122122212112111212222121112212112121112222112121112211111111111111111", "positions_angstrom": [[2.842, 4.292, 15.136], [3.743, 7.962, 6.087], [0.541, 5.356, 12.059], [6.683, 7.696, 7.982], [9.967, 5.163, 10.839], [1.358, 7.985, 9.347], [4.775, 6.721, 12.696], [2.687, 5.593, 9.131], [7.82, 4.75, 7.14], [2.595, 2.684, 7.417], [5.491, 1.182, 6.254], [3.505, 9.964, 12.336], [5.762, 2.802, 12.24], [5.401, 8.102, 12.127], [5.658, 9.925, 10.475], [7.615, 5.301, 8.659], [2.109, 6.927, 8.397], [10.08, 1.79, 8.253], [6.644, 6.721, 10.419], [6.416, 6.373, 8.867], [4.412, 10.348, 8.216], [3.906, 3.559, 7.736], [4.159, 0.345, 6.679], [2.438, 9.111, 15.61], [7.612, 8.905, 15.013], [9.396, 4.462, 6.977], [8.469, 5.03, 11.502], [4.238, 1.464, 10.362], [6.806, 7.455, 6.37], [1.114, 6.364, 7.265], [6.284, 1.548, 8.75], [2.072, 2.208, 8.853], [2.573, 7.153, 5.235], [4.028, 4.717, 8.857], [5.128, 5.672, 8.204], [10.497, 3.834, 9.99], [10.233, 8.052, 9.473], [6.64, 1.864, 7.185], [7.368, 5.939, 6.115], [2.998, 2.807, 11.942], [10.14, 0.022, 11.555], [1.56, 4.647, 14.141], [0.66, 5.958, 13.648], [9.496, 8.738, 6.442], [3.752, 9.564, 5.787], [1.523, 3.654, 6.743], [5.061, 9.67, 12.012], [0.507, 2.353, 9.445], [4.581, 4.074, 10.223], [0.493, 5.216, 5.047], [9.79, 5.965, 14.461], [6.892, 3.44, 6.907], [0.904, 4.028, 17.556], [9.544, 8.254, 8.004], [1.056, 6.641, 5.673], [9.855, 6.556, 10.002], [9.883, 9.272, 10.489], [0.875, 10.284, 12.555], [3.296, 7.754, 7.652], [2.926, 1.389, 6.526], [8.011, 1.134, 6.787], [8.735, 0.355, 12.278], [4.491, 2.822, 11.273], [10.473, 7.84, 5.49], [5.292, 7.533, 5.755], [9.605, 1.288, 6.759], [10.063, 10.273, 6.377], [5.202, 0.546, 9.435], [0.107, 3.94, 6.039], [7.954, 8.522, 5.9], [10.096, 2.412, 5.651], [7.377, 6.229, 11.783], [5.836, 2.246, 19.377], [8.553, 2.145, 18.745], [1.876, 3.998, 21.136], [8.596, 0.497, 22.518], [7.385, 2.204, 16.757], [4.595, 7.503, 20.942], [3.349, 0.499, 22.527], [6.01, 2.249, 21.417], [3.572, 6.156, 11.884], [3.667, 7.616, 15.868], [9.519, 7.435, 18.718], [9.847, 4.001, 20.931], [0.57, 2.131, 19.246], [9.846, 0.5, 20.935], [4.645, 2.253, 22.894], [5.508, 9.25, 19.269], [4.595, 0.503, 20.939], [0.763, 5.749, 21.417], [6.122, 5.669, 12.697], [2.87, 7.796, 17.909], [7.046, 2.454, 14.817], [9.844, 7.5, 20.932], [1.876, 7.501, 21.137], [8.529, 5.567, 18.74], [9.894, 2.252, 22.892], [7.454, 9.25, 22.941], [7.453, 5.745, 22.946], [7.179, 9.329, 16.975], [6.01, 9.249, 21.419], [2.61, 2.914, 15.912], [2.924, 0.165, 17.99], [2.203, 2.25, 22.953], [1.7, 5.901, 17.841], [9.642, 0.422, 18.659], [5.351, 7.944, 16.967], [2.204, 9.25, 22.952], [0.493, 9.23, 19.205], [3.348, 7.5, 22.529], [7.125, 0.499, 21.126], [4.595, 4.007, 20.942], [1.875, 0.5, 21.139], [8.134, 7.274, 16.958], [0.763, 2.249, 21.421], [8.685, 3.808, 16.875], [8.157, 6.939, 14.91], [5.878, 5.845, 19.261], [9.895, 9.246, 22.892], [8.599, 7.496, 22.518], [9.7, 3.838, 18.725], [7.452, 2.247, 22.94], [4.688, 0.642, 18.78], [4.654, 7.398, 18.865], [0.762, 9.249, 21.42], [1.84, 2.039, 17.561], [7.126, 3.999, 21.127], [3.483, 2.528, 18.582], [0.426, 7.442, 17.284], [4.516, 7.164, 14.224], [7.122, 7.497, 21.134], [3.348, 3.999, 22.528], [9.894, 5.747, 22.889], [8.598, 3.997, 22.516], [0.442, 5.827, 19.375], [0.559, 0.445, 17.174], [4.645, 5.75, 22.903], [8.397, 9.193, 18.669], [2.202, 5.75, 22.948], [4.823, 4.0, 18.858], [3.422, 5.535, 18.809], [6.911, 5.526, 15.347], [4.647, 9.252, 22.898], [6.008, 5.747, 21.425], [2.361, 0.941, 11.708], [1.456, 7.306, 13.69], [7.671, 9.32, 13.071], [8.43, 0.436, 16.813], [2.875, 5.674, 16.092], [1.629, 9.321, 17.503], [7.055, 1.577, 13.047], [7.452, 5.24, 17.184], [6.08, 3.892, 17.3], [2.034, 9.112, 13.589], [5.922, 0.53, 17.184], [8.042, 7.388, 12.734], [0.42, 1.294, 10.694], [2.648, 4.621, 12.426], [6.083, 10.424, 12.994], [4.078, 4.297, 14.146], [5.999, 4.08, 14.126]]}, "structure_after_r2SCAN": {"cell_angstrom": [10.5, 10.5, 28.0], "elements": "Si Si O O Si O Si O Si Si O O O O O O Si O O Si O O Si O O O O O Si O O O O Si O O Si Si O O Si O Si Si O O Si Si O O O O O O Si O O O O O O O Si O O Si O Si Si O O Si O O O Hf Hf O Hf Hf O Hf Hf O O O O O O Hf O O O O O O O O O Hf Hf O O O Hf Hf O O O Hf O O O O Hf O Hf O O Hf Hf O Hf Hf Hf Hf O O O O O Hf O Hf O O O O O Hf O O O Hf Mg O Mg O O Ga Mg Ga O Mg O O O Mg O O Mg", "tags": "10101111000111100010000110110000000110011110001110101001110001100001000111221222111212212211122122212112111212222121112212112121112222112121112211111111111111111", "positions_angstrom": [[2.79, 4.153, 15.052], [3.743, 7.962, 6.087], [0.504, 5.314, 12.016], [6.683, 7.696, 7.982], [9.94, 5.137, 10.798], [1.354, 7.979, 9.347], [4.752, 6.655, 12.624], [2.682, 5.584, 9.113], [7.82, 4.75, 7.14], [2.595, 2.684, 7.417], [5.491, 1.182, 6.254], [3.513, 9.917, 12.304], [5.758, 2.734, 12.198], [5.386, 8.046, 12.093], [5.67, 9.907, 10.461], [7.615, 5.301, 8.659], [2.109, 6.927, 8.397], [10.08, 1.79, 8.253], [6.644, 6.717, 10.407], [6.416, 6.373, 8.867], [4.412, 10.348, 8.216], [3.906, 3.559, 7.736], [4.159, 0.345, 6.679], [2.396, 8.996, 15.543], [7.533, 8.764, 14.976], [9.396, 4.462, 6.977], [8.442, 4.971, 11.438], [4.222, 1.435, 10.336], [6.806, 7.455, 6.37], [1.114, 6.364, 7.265], [6.284, 1.548, 8.75], [2.072, 2.208, 8.853], [2.573, 7.153, 5.235], [4.028, 4.717, 8.857], [5.128, 5.672, 8.204], [10.49, 3.824, 9.947], [10.228, 8.038, 9.468], [6.64, 1.864, 7.185], [7.368, 5.939, 6.115], [2.976, 2.774, 11.894], [10.137, 0.001, 11.536], [1.508, 4.549, 14.069], [0.61, 5.872, 13.615], [9.496, 8.738, 6.442], [3.752, 9.564, 5.787], [1.523, 3.654, 6.743], [5.068, 9.617, 11.994], [0.51, 2.344, 9.442], [4.582, 4.044, 10.205], [0.493, 5.216, 5.047], [9.739, 5.863, 14.42], [6.892, 3.44, 6.907], [0.842, 3.853, 17.454], [9.544, 8.254, 8.004], [1.056, 6.641, 5.673], [9.845, 6.54, 9.978], [9.866, 9.257, 10.471], [0.881, 10.23, 12.511], [3.296, 7.754, 7.652], [2.926, 1.389, 6.526], [8.011, 1.134, 6.787], [8.737, 0.315, 12.269], [4.479, 2.788, 11.248], [10.473, 7.84, 5.49], [5.292, 7.533, 5.755], [9.605, 1.288, 6.759], [10.063, 10.273, 6.377], [5.209, 0.533, 9.433], [0.107, 3.94, 6.039], [7.954, 8.522, 5.9], [10.096, 2.412, 5.651], [7.363, 6.171, 11.754], [5.763, 2.068, 19.269], [8.492, 1.975, 18.665], [1.798, 3.811, 21.034], [8.518, 0.31, 22.416], [7.309, 2.034, 16.708], [4.516, 7.316, 20.841], [3.271, 0.312, 22.426], [5.932, 2.062, 21.316], [3.57, 6.099, 11.773], [3.592, 7.483, 15.798], [9.457, 7.264, 18.629], [9.769, 3.814, 20.83], [0.515, 1.954, 19.134], [9.768, 0.313, 20.834], [4.567, 2.066, 22.792], [5.452, 9.07, 19.166], [4.517, 0.316, 20.838], [0.685, 5.562, 21.316], [6.098, 5.607, 12.646], [2.802, 7.611, 17.829], [6.999, 2.342, 14.774], [9.766, 7.314, 20.831], [1.797, 7.314, 21.036], [8.461, 5.395, 18.66], [9.815, 2.065, 22.79], [7.375, 9.063, 22.84], [7.375, 5.558, 22.845], [7.097, 9.172, 16.941], [5.932, 9.062, 21.318], [2.537, 2.75, 15.779], [2.836, -0.017, 17.93], [2.125, 2.063, 22.852], [1.639, 5.723, 17.758], [9.577, 0.254, 18.564], [5.282, 7.781, 16.88], [2.126, 9.063, 22.851], [0.434, 9.05, 19.102], [3.27, 7.313, 22.428], [7.047, 0.312, 21.024], [4.517, 3.82, 20.84], [1.797, 0.313, 21.038], [8.079, 7.128, 16.911], [0.684, 2.062, 21.32], [8.619, 3.64, 16.801], [8.092, 6.815, 14.879], [5.808, 5.662, 19.147], [9.816, 9.059, 22.79], [8.521, 7.309, 22.417], [9.643, 3.669, 18.625], [7.374, 2.06, 22.839], [4.61, 0.463, 18.687], [4.582, 7.214, 18.775], [0.684, 9.062, 21.319], [1.769, 1.865, 17.442], [7.047, 3.812, 21.026], [3.427, 2.345, 18.425], [0.367, 7.262, 17.186], [4.433, 7.068, 14.143], [7.044, 7.31, 21.032], [3.27, 3.812, 22.427], [9.816, 5.56, 22.787], [8.52, 3.81, 22.415], [0.368, 5.642, 19.272], [0.487, 0.273, 17.061], [4.567, 5.563, 22.802], [8.342, 9.029, 18.612], [2.124, 5.563, 22.847], [4.743, 3.816, 18.765], [3.347, 5.356, 18.742], [6.86, 5.384, 15.287], [4.569, 9.065, 22.797], [5.93, 5.56, 21.324], [2.368, 0.897, 11.708], [1.419, 7.215, 13.644], [7.684, 9.239, 13.061], [8.359, 0.268, 16.748], [2.838, 5.511, 16.024], [1.554, 9.15, 17.422], [7.06, 1.505, 13.01], [7.375, 5.066, 17.123], [5.997, 3.725, 17.208], [2.023, 9.025, 13.538], [5.845, 0.363, 17.096], [8.05, 7.309, 12.697], [0.404, 1.28, 10.683], [2.616, 4.595, 12.364], [6.099, 10.347, 12.977], [4.028, 4.197, 14.06], [5.95, 3.969, 14.096]]}, "run_times": ["melt and quench of 2 cells with the learned potential PET-MAD, 64 runs (161 atoms): 2,047 to 5,762 s each on 4 vCPUs (AMD EPYC, Intel Xeon).", "r²SCAN relaxation, 128 runs (161 atoms): 95 to 1,109 s each on 16 vCPUs (AMD EPYC, Intel Xeon).", "HSE06 single point, 4 runs (161 atoms): 437 to 727 s each on 16 vCPUs (AMD EPYC, Intel Xeon)."]}